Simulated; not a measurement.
{"formula": "Mg4Ir7Si6", "space_group": "Im-3m", "property": "Mössbauer parameters", "of": {"nucleus": "193Ir"}, "method": {"name": "r²SCAN", "program": "dft", "known_error": "These runs use's own PAW data, which differ from the ground state's."}, "notes": ["Spin–orbit coupling is left out, which can move the gradients at and beside Ir. In our tests it moved some heavy elements' by next to nothing, and Bi's in Bi₂Se₃ by over half.", "The line was fitted to shifts from −2.26 to +0.26 mm/s, so one outside that range may be further off."], "caution": "Some of these results are doubtful; see the notes after them.", "values": {"sites": {"Ir1": {"isomer_shift_mm_per_s": 0.37, "quadrupole_splitting_mm_per_s": 0}, "Ir2": {"isomer_shift_mm_per_s": -0.06, "quadrupole_splitting_mm_per_s": -0.66, "Vzz_1e21_V_per_m2": -4.28, "asymmetry": 0, "Vzz_axis": "along ⟨100⟩"}}, "mean_isomer_shift_mm_per_s": 0.0}, "structure": {"cell": {"a": 7.955}, "sites": [["Mg", "8c", 0.25, 0.25, 0.25], ["Ir", "2a", 0, 0, 0], ["Ir", "12d", 0.25, 0, 0.5], ["Si", "12e", 0.3137, 0, 0]], "relaxed_in": "r²SCAN", "starting_structure": "a calculated one from the Alexandria database"}, "ground_state": {"method": "r²SCAN", "program": "dft", "energy_above_hull_meV_per_atom": 74, "magnetic_order": "none"}, "notes_on_the_results": {"notes": ["The parameters are for atoms at rest. Velocities are for the γ ray of 73 keV. The splitting has the sign of eQVzz, for the ground level's tabulated quadrupole moment Q of +751 mb (Stone, IAEA, INDC(NDS)-0833, 2021). A site's number counts its element's sites in the structure's order.", "At Ir2, a coarser mesh of k-points changes the quadrupole splitting by 0.04 mm/s.", "By Löwdin's projections in the DFT code, Ir1's d orbitals hold 8.12 electrons; Ir2's d orbitals hold 8.24 electrons, and dxy + dx²−y² − (dxz + dyz)/2 − dz² is +0.30, with z along the axis of Vzz. These counts move charge from anions to cations, so they compare only between sites with like neighbours, and to about 0.03 electron. A positive imbalance makes Vzz more positive, but uneven p orbitals, which aren't counted, often outweigh it.", "The isomer shift is against Ir metal, from the density at the nucleus by a straight line that is fitted to the measured shifts of 7 sites. So few sites make the known error itself unsure, and five of them are complex ions, which we calculated in salts of our own choice."]}, "run_times": {"this_property": ["r²SCAN single point with electric field gradients (17 atoms, 9×9×9 k-mesh): 43 s on 4 vCPUs (Intel Xeon).", "r²SCAN single point with electric field gradients on a coarser k-mesh as a check (17 atoms, 7×7×7 k-mesh): 24 s on 4 vCPUs (Intel Xeon).", "r²SCAN single point (17 atoms, 7×7×7 k-mesh): 17 s on 4 vCPUs (AMD EPYC).", "Together these used 5.6 vCPU-minutes."]}}